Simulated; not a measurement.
{"formula": "Ba2ZnSb2", "space_group": "Cmc2_1", "property": "Bader charges", "method": {"name": "r²SCAN+rVV10, with Bader's analysis of the density", "program": "our DFT code", "known_error": "In our tests on over 100 crystals, our DFT code's and VASP's mean charges of an element differed by 0.01 e in the median, and by about 0.3 e at most, in perchlorates, where our DFT code's match a calculation with all the electrons."}, "notes": ["Sites are numbered by element in the order of the structure's list, and are given only where an element's atoms differ by 0.05 e or more.", "A Bader charge is not an oxidation state: in a salt it's usually smaller, and in an alloy it also counts how the atoms share the space.", "Our own script averages the atoms' charges, and gives any maximum of the density on a bond between two like atoms of a non-metal or metalloid to those atoms.", "The values leave out spin–orbit coupling.", "The remaining notes are on the crystal's structure and ground state.", "Without spin–orbit coupling, a narrow gap in r²SCAN+rVV10 of a compound of Sb, Te, Hg or Tl can be too wide as well as too narrow.", "With spin–orbit coupling a gap in r²SCAN+rVV10 is usually too narrow, so it needn't be nearer the real one than the gap without."], "structure": {"cell": {"a": 4.772, "b": 17.942, "c": 8.403}, "sites": [["Ba", "4a", 0, 0.0328, 0], ["Ba", "4a", 0, 0.2096, 0.3168], ["Zn", "4a", 0, 0.4134, 0.1423], ["Sb", "4a", 0, 0.1607, 0.7083], ["Sb", "4a", 0, 0.4373, 0.7944]], "relaxed_in": "r²SCAN+rVV10", "starting_structure": "a calculated one from the Alexandria database"}, "values": {"mean_charges_e": {"Ba": 1.28, "Zn": 0.19, "Sb": -1.37}, "charges_of_unlike_sites_e": {"Ba1": 1.25, "Ba2": 1.31}, "mean_basin_volumes_Å3": {"Ba": 30.6, "Zn": 20.5, "Sb": 49.1}}, "ground_state": {"method": "r²SCAN+rVV10", "program": "our DFT code", "energy_above_hull_meV_per_atom": 61, "magnetic_order": "none"}, "notes_on_the_results": {"notes": ["The remaining notes are on the crystal's structure and ground state.", "The crystal lies 61 meV per atom above another structure of this formula, a measured one (COD 4315626) in space group Ibam."]}, "run_times": {"this_property": ["Our DFT code, r²SCAN+rVV10 single point with Bader charges (10 atoms, 144 k-points): 53 s on 4 vCPUs (AMD EPYC)."]}}